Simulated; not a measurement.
{"what": "Modifying a surface, as before an etch: added S, on bare Al(111)", "coverage": "9 S atoms in the cell, which is 10.9 per nm², or 3/4 for each (1×1) cell of the unreconstructed face", "series": "The coverage changes, through 1, 3, 4, 6, 9 and 12 in the cell.", "method": "Plane-wave PAW DFT in our DFT code, with a smooth cutoff centred on 570 eV, a shifted 4×4 mesh, a dipole correction, and Gaussian smearing of 0.2 eV, extrapolated to zero. Slabs and gases were relaxed in r²SCAN+rVV10. RPBE and rev-vdW-DF2 are single points on the r²SCAN+rVV10 structures and lattice, and of those only rev-vdW-DF2 has dispersion. The cell keeps the untreated lattice, so a modified layer can be strained. Energies have no zero-point, thermal or spin–orbit terms, and none is a barrier. Each slab's energy had a search for lower electronic states, spin-polarised ones included. Each gas is the lowest of a few shapes, in each functional's own lowest spin, which needn't be the measured ground state.", "starting_surface": "Al₆₀, over 82.7 Å². The slab was cut from the bulk crystal, with 5 atomic layers. The lowest 2 are held at the bulk's places.", "search": "Basin hopping with short anneals, on the learned potentials PET-MAD-XS and PET-MAD-S (1.6), which have no spin, tried 9,614 structures, with the added atoms on the surface, in its bonds and beneath it. From the lowest, 400 more were tried on another learned potential. The lowest structures at a lower coverage (repeated at other sites) and with other added elements were also tried here, first on a learned potential. The surface's own atoms could move, but none was added or lost. A structure didn't count if a molecule had come off, if two like added atoms had bonded, if one lay among the held atoms, or if it stood over 6 Å above the starting top. DFT calculated 20 of them and relaxed 12, with PET-MAD-S choosing the optimiser's steps. DFT ranked them without spin, apart from the few that had a search for lower states. The lowest in this cell needn't be the real surface's form, nor one that it can reach.", "known_errors": "This kind's check against measurements passed for structures, and missed for energies and levels. In r²SCAN+rVV10, 25 bond lengths of adatoms on metals, Si and Ge were off by a mean 1.3% (0.03 Å), and the commonest site was right in all 30 layers, though for I on Ni(100) the lowest structure was a rebuilt one, and not the measured overlayer. It overbound H, O, Cl and I on metals by a mean 12% of the bond to the free atom (0.41 eV in 14 cases, against a mark of 8%), and by 28% in the four with a halogen. On those 14, rev-vdW-DF2 erred by 12% and RPBE by 5%. They take the lowest calculated coverage, which can be below the measured one. In r²SCAN+rVV10, eight changes of a work function, ionisation energy or electron affinity were off by a mean 38% (0.51 eV, against a mark of 25%), and 11 of 12 measured signs were right. The largest error was 87% (2.6 eV), for O on diamond, where the search found a rebuilt layer that the real surface needn't have. Against nine measured enthalpies of reactions among main-group gases, the bare electronic energies were off by a mean 2% (0.16 eV) in r²SCAN+rVV10, 8% in RPBE, 5% in rev-vdW-DF2 and 2% in HSE06. Against four of tungsten's fluorides, which also lack spin–orbit coupling, r²SCAN+rVV10 overbound by a mean 7% (0.9 eV). Removal energies haven't been checked against measurements, and aren't etch rates. They can jump by several eV between coverages, with how well the hole heals. Of about 1,600 whose remaining atoms another calculation also reached, a fifth were over 10% lower with the rest in its lowest known form. RPBE's removal energies can be far below the others'. In one test each on Si, TiN and HfO₂, relaxing the slabs in RPBE at its own volume raised them by 1, 5 and 19% (up to 0.65 eV), which closed under a fifth of that difference. A second search, twice as hard and from another seed, ended over 0.05 eV a cell above or below the first in 3 of 78 plain overlayers, and in 33 of 76 rebuilt layers. Those 33 differed by a median 3% of the mean reaction energy (0.04 eV), and four by over 10%. On the same structures and one k-point, VASP differed from our DFT code by a mean 0.7% in both 173 reaction energies (0.01 eV) and 100 removal energies (0.03 eV). Lower structures can still have been missed. A rebuilt layer's shift of levels depends on the structure that its search ended in, which all the methods share. In 76 such layers a second search moved it by a mean 22% (0.24 eV) in r²SCAN+rVV10, and by up to 2 eV, with a change of sign. It moved 78 plain overlayers' shifts by a mean 4%, and seven of those by 0.05 to 0.5 eV.", "lowest_structure_in_r²SCAN+rVV10": "Back bonds broken in the cell: 45. Added atoms that lie beneath a neighbour: 2. Atoms other than H, N, O, S and halogens that lie over 1.2 Å from the starting places that they best match: 7 Al (up to 3.5 Å; 7 lifted by over 1.5 Å, and at most 2.5).", "reaction_energies_eV (negative is downhill)": [{"reaction": "1/2 S₂(g) → S(surface)", "mean_from_the_starting_surface": {"r²SCAN+rVV10": -2.58, "RPBE": -2.06, "rev-vdW-DF2": -2.55}, "methods_on_its_sign": "they agree", "mean_from_6_to_9_in_the_cell": {"r²SCAN+rVV10": -2.59, "RPBE": -2.11, "rev-vdW-DF2": -2.65}}, {"reaction": "S(g) → S(surface)", "mean_from_the_starting_surface": {"r²SCAN+rVV10": -5.01, "RPBE": -4.4, "rev-vdW-DF2": -5.01}, "methods_on_its_sign": "they agree"}, {"reaction": "H₂S(g) → S(surface) + H₂(g)", "mean_from_the_starting_surface": {"r²SCAN+rVV10": -1.76, "RPBE": -1.29, "rev-vdW-DF2": -1.78}, "methods_on_its_sign": "they agree"}], "taking_off_an_atom": {"about": "The energy to take one atom of the surface into the gas, alone or with ligands from within 5 Å. PET-MAD-S ranked up to 12 unlike atoms that have enough within that reach, mostly with only their own and the nearest others, and DFT relaxed what the easiest of those left behind. That had no further search, so each value is an upper bound on its reaction's energy in this cell. A lone atom was taken from a modified site. Bonds and moves are net changes, since a like atom can drop into the hole. Only these products were tried.", "from_this_surface": [{"leaves_as": "Al(g)", "its_unpaired_electrons_in_r²SCAN+rVV10": 1, "energy_eV": {"r²SCAN+rVV10": 4.42, "RPBE": 3.75, "rev-vdW-DF2": 4.0}, "methods_on_the_sign": "they agree", "bonds_cut": {"Al–Al": 7}, "net_bonds_gained_by_the_rest": {"Al–Al": 1}, "atoms_tried": 9, "largest_move_of_the_rest_Å": 0.6}], "from_the_starting_surface": [{"leaves_as": "Al(g)", "its_unpaired_electrons_in_r²SCAN+rVV10": 1, "energy_eV": {"r²SCAN+rVV10": 4.39, "RPBE": 3.73, "rev-vdW-DF2": 3.83}, "methods_on_the_sign": "they agree", "bonds_cut": {"Al–Al": 9}, "atoms_tried": 1, "largest_move_of_the_rest_Å": 0.04}]}, "the_modified_layer": {"about": "All in r²SCAN+rVV10, as means over each group. For the surface's own atoms, two numbers are the values before and after the modification. Bonds are judged by distance. A back bond joins two of the starting surface's atoms, other than H and terminal groups, and counts as broken once it's 25% longer or another atom has gone into it. ICOHP (more negative for a stronger covalent bond, and not a bond energy) and the bond order ICOBI come from our DFT code's own, still provisional projection, and compare only between bonds of the same elements. Bader's charges are left out where their basins are in doubt. Löwdin's depend on the projection, and show only trends.", "added_atoms": [{"atoms": "7 S, bonded to 3 Al", "height_over_those_Å": 0.96, "Bader_charge_e": -1.59, "Löwdin_charge_e": -0.31, "S–Al": {"length_Å": 2.348, "range_Å": [2.31, 2.39], "ICOHP_eV": -4.85, "ICOBI": 0.71}}, {"atoms": "2 S, bonded to 3 Al, with at least one of those over 0.6 Å above it", "height_over_those_Å": 0.19, "Bader_charge_e": -1.61, "Löwdin_charge_e": -0.34, "S–Al": {"length_Å": 2.373, "range_Å": [2.22, 2.49], "ICOHP_eV": -4.46, "ICOBI": 0.62}}], "lowest_and_highest_added_atom_over_the_starting_top_Å": [0.17, 3.47], "mean_distance_to_the_nearest_like_added_atom_Å": {"S": 3.59}, "the_surface's_atoms": [{"atoms": "4 Al, bonded to 1 S of the added atoms", "rise_Å": 0.06, "Bader_charge_e": [null, 0.63], "change_of_Löwdin_charge_e": 0.04, "back_bonds_an_atom": {"before": 10.5, "kept": 8.0, "broken": 2.5}, "kept_back_bonds": {"to": "Al", "length_Å": [2.83, 2.893], "ICOHP_eV": [-1.79, -1.91], "ICOBI": [0.259, 0.289]}}, {"atoms": "5 lifted Al, bonded to 3 S of the added atoms", "rise_Å": 2.27, "Bader_charge_e": [0.01, null], "change_of_Löwdin_charge_e": 0.42, "back_bonds_an_atom": {"before": 9.0, "kept": 1.0, "broken": 8.0}, "kept_back_bonds": {"to": "Al", "length_Å": [2.82, 2.576], "ICOHP_eV": [-2.21, -4.46], "ICOBI": [0.341, 0.746]}}, {"atoms": "2 lifted Al, bonded to 4 S of the added atoms", "rise_Å": 2.35, "Bader_charge_e": [0.01, 2.34], "change_of_Löwdin_charge_e": 0.6, "back_bonds_an_atom": {"before": 9.0, "kept": 0.0, "broken": 9.0}}], "broken_back_bonds_in_the_cell": 45}, "levels_eV": {"work_function_before_and_after": {"r²SCAN+rVV10": [4.19, 4.55], "RPBE": [4.02, 4.39], "rev-vdW-DF2": [4.24, 4.68]}, "its_change": {"r²SCAN+rVV10": 0.36, "RPBE": 0.37, "rev-vdW-DF2": 0.44}}, "other_structures": {"others_that_r²SCAN+rVV10_relaxed_to_within_0.01_to_0.2_eV_a_cell": 7}, "structure": {"about": "Relaxed in r²SCAN+rVV10, in Cartesian Å, and without its 36 deepest atoms.", "cell": [[9.77, 0.0, 0.0], [-4.885, 8.461, 0.0], [0.0, 0.0, 29.0]], "added": ["S 3.14 3.08 14.76", "S 0.35 0.69 14.74", "S -1.09 7.86 14.70", "S 6.64 1.80 14.62", "S 2.43 6.62 14.45", "S 5.95 5.47 14.40", "S -0.39 4.30 14.13", "S 8.55 0.27 11.57", "S 0.11 7.18 11.47"], "others": ["Al 4.47 1.45 13.74", "Al 8.09 0.23 13.74", "Al -3.14 7.58 13.59", "Al 1.15 2.60 13.58", "Al 0.31 6.42 13.55", "Al 3.84 4.96 13.52", "Al 7.21 3.75 13.38", "Al -3.76 8.40 11.21", "Al 4.30 1.10 11.20", "Al 1.80 2.57 11.09", "Al 6.40 2.95 11.07", "Al 3.99 4.27 11.04", "Al 0.79 7.01 9.15", "Al 3.25 8.46 9.14", "Al 0.79 4.23 8.98", "Al 5.74 1.37 8.93", "Al -1.64 2.86 8.92", "Al 5.71 7.03 8.91", "Al 3.22 5.69 8.91", "Al 5.69 4.30 8.91", "Al 0.78 1.42 8.89", "Al -1.65 8.44 8.88", "Al 3.29 2.80 8.87", "Al -1.63 5.64 8.82"]}, "run_times": ["r²SCAN+rVV10 relaxation of the starting surface in our DFT code, with other functionals' single points (60 atoms): 284 s on 16 vCPUs (AMD EPYC).", "r²SCAN+rVV10 relaxations of a gas in our DFT code, with other functionals' single points, 5 runs (1 to 3 atoms): 29 to 1,029 s each on 8 vCPUs (AMD EPYC).", "relaxations with the treatment undone, on the learned potential PET-MAD-S (1.6): 41 s on 32 vCPUs (Intel Xeon).", "r²SCAN+rVV10 relaxations of the surfaces that products leave behind, in our DFT code, with other functionals' single points, 2 runs (59 to 68 atoms): 225 to 556 s each on 32 vCPUs (Intel Xeon).", "basin hopping on the learned potentials PET-MAD-XS and PET-MAD-S (1.6), 2 runs (69 atoms): 1,314 to 1,633 s each on 16 vCPUs (AMD EPYC).", "random changes to structures, with no calculation, 2 runs: 6 s each on 4 vCPUs (AMD EPYC).", "relaxations with a learned potential, and not DFT, 4 runs (69 atoms): 2 to 28 s each on one shared H100.", "r²SCAN+rVV10 relaxations of a coverage's candidates in our DFT code, with other functionals' single points (69 atoms): 1,073 s on 32 vCPUs (AMD EPYC)."]}